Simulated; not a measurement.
{"formula": "Sr4Al5Si6", "space_group": "Cmc2_1", "property": "electric field gradients and quadrupole couplings", "method": {"name": "r²SCAN", "program": "dft", "known_error": "In our tests on 74 crystals, 83 quadrupole couplings of various elements lay typically 10% from the measured ones, and within 25% four times in five, though small ones can be far off."}, "notes": ["The gradients are for atoms at rest. Vzz is the tensor's principal value of largest size. A coupling is the size of eQVzz/h, for the isotope's tabulated quadrupole moment Q (Stone, IAEA, INDC(NDS)-0833, 2021). A site's number counts its element's sites in the structure's order."], "caution": "Some of these results are doubtful; see the notes after them.", "values": {"sites": {"Sr1": {"Vzz_1e21_V_per_m2": -1.91, "asymmetry": 0.79, "isotope": "87Sr", "quadrupole_coupling_size_MHz": 14.1, "highest_NQR_line_MHz": 2.23}, "Sr2": {"Vzz_1e21_V_per_m2": 3.15, "asymmetry": 0.36, "isotope": "87Sr", "quadrupole_coupling_size_MHz": 23.2, "highest_NQR_line_MHz": 3.83}, "Sr3": {"Vzz_1e21_V_per_m2": 2.79, "asymmetry": 0.04, "isotope": "87Sr", "quadrupole_coupling_size_MHz": 20.6, "highest_NQR_line_MHz": 3.43}, "Sr4": {"Vzz_1e21_V_per_m2": 2.23, "asymmetry": 0.19, "isotope": "87Sr", "quadrupole_coupling_size_MHz": 16.5, "highest_NQR_line_MHz": 2.73}, "Al1": {"Vzz_1e21_V_per_m2": 1.72, "asymmetry": 0.37, "Vzz_axis": "along a", "isotope": "27Al", "quadrupole_coupling_size_MHz": 6.09, "highest_NQR_line_MHz": 1.78}, "Al2": {"Vzz_1e21_V_per_m2": 2.04, "asymmetry": 0.51, "Vzz_axis": "along a", "isotope": "27Al", "quadrupole_coupling_size_MHz": 7.22, "highest_NQR_line_MHz": 2.07}, "Al3": {"Vzz_1e21_V_per_m2": 1.16, "asymmetry": 0.57, "Vzz_axis": "at 84° to its shortest bond (to Si)", "isotope": "27Al", "quadrupole_coupling_size_MHz": 4.11, "highest_NQR_line_MHz": 1.17}, "Al4": {"Vzz_1e21_V_per_m2": 0.72, "asymmetry": 0.08, "Vzz_axis": "along c", "isotope": "27Al", "quadrupole_coupling_size_MHz": 2.54, "highest_NQR_line_MHz": 0.761}, "Al5": {"Vzz_1e21_V_per_m2": 1.71, "asymmetry": 0.96, "Vzz_axis": "at 83° to its shortest bond (to Si)", "isotope": "27Al", "quadrupole_coupling_size_MHz": 6.05, "highest_NQR_line_MHz": 1.61}, "Si1": {"Vzz_1e21_V_per_m2": -4.44, "asymmetry": 0.75}, "Si2": {"Vzz_1e21_V_per_m2": -2.24, "asymmetry": 0.15}, "Si3": {"Vzz_1e21_V_per_m2": -1.69, "asymmetry": 0.34}, "Si4": {"Vzz_1e21_V_per_m2": 1.28, "asymmetry": 0.01}, "Si5": {"Vzz_1e21_V_per_m2": 3.49, "asymmetry": 0.78}, "Si6": {"Vzz_1e21_V_per_m2": -3.91, "asymmetry": 0.36}}}, "structure": {"cell": {"a": 4.401, "b": 19.433, "c": 16.178}, "sites": [["Sr", "4a", 0, 0.007, 0], ["Sr", "4a", 0, 0.0232, 0.2597], ["Sr", "4a", 0, 0.1741, 0.8107], ["Sr", "4a", 0, 0.1772, 0.4443], ["Al", "4a", 0, 0.1424, 0.1272], ["Al", "4a", 0, 0.2908, 0.1276], ["Al", "4a", 0, 0.3528, 0.7609], ["Al", "4a", 0, 0.3578, 0.4891], ["Al", "4a", 0, 0.4269, 0.1802], ["Si", "4a", 0, 0.1245, 0.6252], ["Si", "4a", 0, 0.2116, 0.9996], ["Si", "4a", 0, 0.2146, 0.2545], ["Si", "4a", 0, 0.4292, 0.6275], ["Si", "4a", 0, 0.4349, 0.8867], ["Si", "4a", 0, 0.4429, 0.3574]], "relaxed_in": "r²SCAN", "starting_structure": "a calculated one from the Alexandria database"}, "ground_state": {"method": "r²SCAN", "program": "dft", "energy_above_hull_meV_per_atom": 87, "magnetic_order": "none"}, "notes_on_the_results": {"notes": ["By Löwdin's projections, Al1's p orbital along the axis of Vzz holds 0.59 electrons, and the two across it 0.66 each on average; Al2's p orbital along the axis of Vzz holds 0.58 electrons, and the two across it 0.65 each on average; Al5's p orbital along the axis of Vzz holds 0.60 electrons, and the two across it 0.64 each on average. These counts move charge from anions to cations, so they compare only between sites with like neighbours, and to about 0.03 electron. In our tests an imbalance of under 0.2 electron followed the gradient poorly.", "At Sr1, Sr2, Sr3, Sr4, Si1, Si2, Si3, Si4, Si5 and Si6, a coarser mesh of k-points may change the gradient by up to a quarter, or by 0.04 × 10²¹ V/m² where it is small.", "Where the asymmetry is near 1, Vzz's sign and axis say little."]}, "run_times": {"this_property": ["r²SCAN single point with electric field gradients, 2 runs (30 atoms): 21 s (96 k-points) and 35 s (160 k-points) on 16 vCPUs (AMD EPYC).", "r²SCAN single point (30 atoms, 160 k-points): 55 s on 16 vCPUs (AMD EPYC).", "Together these used 30 vCPU-minutes."]}}